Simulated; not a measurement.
{"material": "amorphous SiO₂/largely crystalline HfO₂ with an oxide layer of 75% In and 25% La", "family": "dipole layers between amorphous silica and largely crystalline hafnia", "design": {"dopant": "La", "codopant": "In", "share": 75}, "added_cations_1e14_per_cm2": {"In": 5.44, "La": 1.81}, "method": "Learned potentials made this structure. NEP89 quenched the two films, and PET-MAD relaxed them, and then, with every mass set to 25 u, melted the middle of the stack at 5000 K, held it at 3200 K for 4.5 ps, cooled it to 1400 K in 9 ps and then to 100 K, and relaxed it. r²SCAN at 500 eV (PAW, Γ point, dipole correction) then relaxed it for up to 12 steps, towards 0.12 eV/Å. Atoms tagged 0 stayed where the potentials put them, and those tagged 2 moved as one body. The undoped stacks' and crystalline oxides' values were calculated beforehand in the DFT code, with the same PAW files. A threshold shift is the vacuum step of a blank, which is the same stack with a layer of HfO₂, less this stack's.", "check_against_measurements": "This method missed its check: for six elements, differences between mean shifts were 0.32 V off, where 0.25 was allowed and predicting no change gives 0.44. That supports a large change's direction, and not its size. The other quantities are unchecked. No measured shift was compared for In.", "limits": "There is no silicon channel, gate metal or fixed charge, and the layer was put at the interface by hand. The potentials have no explicit long-range electrostatics. PET-MAD's energies favour large dipoles more than r²SCAN's do, so it probably exaggerates differences between layers. The slab's free faces can set its gap. The melt's height is fixed by an assumed volume for each oxide, which the added thickness mostly repeats.", "note": "This is one small glass. Its step scatters from glass to glass by 0.6 to 1.2 V, depending on the layer, so only the mean of many is a prediction. A state's shares are as the DFT code divides it among the atoms, and another division would give other shares.", "zero_of_the_shifts": "The blank only adds HfO₂ to HfO₂, which should shift nothing, yet its vacuum step lies 0.26 ± 0.05 V from that of the stack with no layer, for an unknown cause. So the zero of these shifts is unsure by about that much, and those from the blank were mostly more negative than the measured ones. This layer's mean shift is negative from the blank and positive from the stack with no layer, so the calculation doesn't show which way it moves a threshold.", "threshold_shift_of_all_cells_V": {"mean": -0.252, "standard_error": 0.069, "cells": 127, "mean_from_the_stack_with_no_layer": 0.016}, "r2SCAN": {"vacuum_step_hafnia_less_silica_eV": -0.637, "slab_gap_eV": 2.831, "highest_filled_state_shares": {"Si": 0.0, "O": 0.95, "Hf": 0.04, "In": 0.0, "La": 0.0}, "lowest_empty_state_shares": {"Si": 0.05, "O": 0.56, "Hf": 0.06, "In": 0.32, "La": 0.01}, "threshold_shift_V": -1.765, "largest_force_left_eV_per_angstrom": 0.088, "dopants": {"In": {"effective_coordination_number": 4.24, "oxygen_bond_angstrom": 2.09, "share_of_its_oxygens_on_Si": 0.45, "share_of_its_oxygens_on_Hf": 0.5}, "La": {"effective_coordination_number": 5.95, "oxygen_bond_angstrom": 2.424, "share_of_its_oxygens_on_Si": 0.15, "share_of_its_oxygens_on_Hf": 0.85}}, "Si_O_Si_bridges": 42, "oxygens_on_one_Si": 12, "O_O_bonds": 0}, "structure_from_the_learned_potentials": {"cell_angstrom": [10.5, 10.5, 29.0], "elements": "Si O O O O O Si Si Si O O Si O O O O Si O Si O O Si Si O O O Si O O Si O O Si Si O Si O Si O O Si Si Si O O O O O Si O O O O O O O O O Si O O O Si O Si O Si O O O Si O Hf Hf Hf O O O O O O O O O O O O Hf Hf Hf O O Hf Hf Hf O Hf Hf O Hf Hf O O O O O Hf O O O Hf Hf O Hf O O O Hf O Hf O O O O O O O O Hf O O O O O O Hf Hf Hf O Hf O O O O In O La In O O In O O In O O O In O In O La O O", "tags": "11100010111010010101100000010100011110001100100101010010101101101001010122221122211221111112112221212121112211112111221221111222221221212221112211111111111111111111", "positions_angstrom": [[9.715, 4.978, 11.244], [9.043, 5.256, 9.795], [3.82, 10.228, 9.59], [1.648, 9.165, 5.533], [3.771, 7.743, 5.155], [7.476, 1.032, 5.796], [2.547, 1.817, 12.835], [8.667, 5.42, 8.209], [5.069, 5.034, 11.747], [7.972, 7.674, 18.029], [5.583, 4.569, 13.171], [5.131, 8.196, 5.942], [9.386, 10.324, 12.149], [7.151, 5.95, 8.089], [3.136, 3.356, 7.098], [5.68, 6.532, 11.326], [9.757, 3.975, 6.186], [7.686, 2.65, 9.863], [4.71, 3.02, 7.07], [2.299, 3.099, 11.881], [2.157, 4.151, 9.344], [0.182, 9.459, 6.149], [2.316, 7.725, 5.851], [6.136, 0.165, 7.818], [9.752, 8.157, 5.811], [8.655, 4.036, 7.375], [6.038, 0.501, 6.258], [1.653, 9.592, 11.283], [9.465, 2.635, 5.381], [2.198, 4.413, 10.957], [4.958, 1.707, 6.132], [1.26, 6.576, 5.432], [10.224, 6.617, 5.996], [3.238, 10.016, 11.109], [3.516, 0.825, 11.974], [6.084, 2.612, 9.886], [3.466, 5.293, 11.466], [5.891, 5.716, 7.1], [1.317, 1.88, 8.4], [0.708, 3.971, 6.904], [5.472, 10.306, 9.305], [7.629, 3.476, 16.781], [0.189, 0.71, 8.558], [9.818, 6.382, 7.568], [9.273, 7.123, 14.85], [0.458, 9.828, 7.724], [9.933, 0.17, 5.433], [5.91, 1.008, 10.338], [9.016, 1.282, 6.149], [3.605, 4.322, 15.757], [6.062, 6.858, 5.926], [10.466, 0.679, 10.15], [9.345, 1.273, 7.77], [4.539, 5.926, 7.992], [3.69, 7.516, 9.833], [2.402, 7.455, 7.461], [9.226, 5.988, 12.434], [9.585, 5.311, 5.258], [0.384, 0.092, 11.657], [7.888, 4.851, 17.609], [4.741, 8.423, 7.512], [4.058, 8.774, 11.895], [10.171, 6.342, 13.767], [5.104, 2.772, 8.614], [4.96, 7.861, 10.804], [5.697, 9.625, 5.435], [1.774, 3.389, 7.969], [0.819, 5.2, 11.189], [5.662, 4.224, 6.5], [5.525, 3.795, 10.816], [3.788, 7.325, 8.268], [5.964, 8.892, 10.014], [4.363, 4.536, 23.405], [7.863, 9.788, 23.424], [6.113, 1.871, 22.309], [7.863, 0.756, 22.031], [2.587, 7.397, 20.242], [4.422, 6.978, 13.96], [6.115, 8.494, 23.793], [4.364, 3.282, 21.821], [7.867, 8.537, 21.838], [2.161, 7.331, 15.668], [9.118, 10.08, 15.92], [6.111, 5.683, 23.838], [6.11, 0.437, 23.845], [2.649, 2.08, 20.242], [6.08, 0.985, 16.176], [2.719, 7.882, 13.878], [4.211, 8.7, 19.664], [7.629, 0.483, 14.965], [5.953, 9.853, 19.893], [4.363, 0.755, 22.023], [7.946, 8.882, 19.668], [0.758, 8.392, 19.76], [4.363, 9.79, 23.42], [0.863, 0.756, 22.024], [0.863, 4.537, 23.411], [8.162, 3.666, 19.749], [4.366, 8.535, 21.837], [2.662, 1.101, 18.494], [7.862, 4.535, 23.409], [4.298, 2.339, 18.008], [2.613, 0.44, 23.841], [1.581, 0.172, 17.037], [6.749, 9.532, 14.111], [5.941, 2.1, 20.114], [2.615, 7.125, 22.318], [9.61, 3.244, 23.784], [2.36, 9.821, 19.507], [0.089, 4.878, 14.4], [6.43, 6.189, 18.299], [2.589, 8.95, 16.884], [9.616, 8.496, 23.794], [6.01, 0.826, 18.479], [6.415, 4.696, 19.87], [9.836, 9.825, 19.504], [7.864, 6.011, 22.025], [9.612, 1.874, 22.313], [8.828, 2.74, 15.934], [9.615, 7.127, 22.319], [2.615, 5.684, 23.838], [2.619, 4.565, 19.517], [6.051, 7.368, 19.939], [9.552, 7.428, 20.26], [7.557, 2.465, 18.094], [2.614, 3.244, 23.776], [0.859, 3.283, 21.827], [9.614, 0.439, 23.845], [2.613, 1.873, 22.307], [7.863, 3.284, 21.824], [9.826, 4.686, 19.547], [9.613, 5.684, 23.839], [0.865, 6.008, 22.024], [8.005, 1.83, 13.488], [0.864, 8.534, 21.837], [0.914, 3.542, 19.807], [0.863, 9.79, 23.42], [6.114, 7.126, 22.317], [6.112, 3.242, 23.778], [4.556, 3.709, 19.658], [6.345, 3.646, 15.82], [3.818, 7.709, 17.91], [4.365, 6.009, 22.02], [2.613, 8.496, 23.791], [9.335, 3.377, 13.963], [9.597, 2.168, 20.148], [9.778, 0.957, 17.832], [9.432, 8.08, 16.588], [7.715, 10.36, 18.241], [9.456, 3.456, 11.838], [8.418, 1.566, 11.414], [0.775, 8.019, 17.712], [1.037, 1.106, 12.774], [5.253, 5.315, 15.006], [3.555, 9.369, 15.095], [6.023, 6.797, 16.279], [4.75, 5.098, 18.127], [4.501, 2.42, 15.762], [0.974, 7.195, 13.272], [5.488, 8.429, 15.153], [1.14, 2.508, 18.121], [2.622, 5.578, 17.352], [4.245, 10.238, 17.97], [3.124, 1.976, 14.295]]}, "structure_after_r2SCAN": {"cell_angstrom": [10.5, 10.5, 29.0], "elements": "Si O O O O O Si Si Si O O Si O O O O Si O Si O O Si Si O O O Si O O Si O O Si Si O Si O Si O O Si Si Si O O O O O Si O O O O O O O O O Si O O O Si O Si O Si O O O Si O Hf Hf Hf O O O O O O O O O O O O Hf Hf Hf O O Hf Hf Hf O Hf Hf O Hf Hf O O O O O Hf O O O Hf Hf O Hf O O O Hf O Hf O O O O O O O O Hf O O O O O O Hf Hf Hf O Hf O O O O In O La In O O In O O In O O O In O In O La O O", "tags": "11100010111010010101100000010100011110001100100101010010101101101001010122221122211221111112112221212121112211112111221221111222221221212221112211111111111111111111", "positions_angstrom": [[9.626, 5.11, 11.249], [9.011, 5.275, 9.775], [3.781, 10.361, 9.567], [1.648, 9.165, 5.533], [3.771, 7.743, 5.155], [7.476, 1.032, 5.796], [2.318, 1.999, 12.74], [8.667, 5.42, 8.209], [4.977, 5.16, 11.656], [7.291, 8.196, 17.851], [5.331, 4.812, 13.155], [5.131, 8.196, 5.942], [9.272, 10.389, 12.098], [7.151, 5.95, 8.089], [3.136, 3.356, 7.098], [5.609, 6.655, 11.285], [9.757, 3.975, 6.186], [7.684, 2.7, 9.854], [4.71, 3.02, 7.07], [2.023, 3.25, 11.778], [1.99, 4.266, 9.294], [0.182, 9.459, 6.149], [2.316, 7.725, 5.851], [6.136, 0.165, 7.818], [9.752, 8.157, 5.811], [8.655, 4.036, 7.375], [6.038, 0.501, 6.258], [1.673, 9.614, 11.498], [9.465, 2.635, 5.381], [2.045, 4.576, 10.89], [4.958, 1.707, 6.132], [1.26, 6.576, 5.432], [10.224, 6.617, 5.996], [3.23, 10.186, 11.11], [3.36, 1.069, 11.884], [6.08, 2.681, 9.9], [3.396, 5.353, 11.284], [5.891, 5.716, 7.1], [1.317, 1.88, 8.4], [0.708, 3.971, 6.904], [5.448, 10.398, 9.304], [7.047, 4.004, 16.673], [0.189, 0.71, 8.558], [9.818, 6.382, 7.568], [8.643, 7.532, 14.649], [0.458, 9.828, 7.724], [9.933, 0.17, 5.433], [5.88, 1.085, 10.356], [9.016, 1.282, 6.149], [2.998, 4.776, 15.52], [6.062, 6.858, 5.926], [10.542, 0.601, 10.132], [9.345, 1.273, 7.77], [4.539, 5.926, 7.992], [3.661, 7.619, 9.817], [2.402, 7.455, 7.461], [8.885, 6.086, 12.333], [9.585, 5.311, 5.258], [0.299, 0.102, 11.673], [7.277, 5.397, 17.466], [4.741, 8.423, 7.512], [4.137, 9.019, 11.827], [9.648, 6.723, 13.69], [5.104, 2.772, 8.614], [4.93, 8.009, 10.778], [5.697, 9.625, 5.435], [1.774, 3.389, 7.969], [0.719, 5.443, 11.2], [5.662, 4.224, 6.5], [5.565, 3.912, 10.801], [3.788, 7.325, 8.268], [5.957, 8.977, 9.951], [3.683, 5.089, 23.216], [7.183, 10.342, 23.234], [5.433, 2.425, 22.12], [7.183, 1.31, 21.842], [1.926, 7.932, 20.047], [3.769, 7.305, 13.774], [5.434, 9.047, 23.604], [3.684, 3.836, 21.632], [7.187, 9.091, 21.649], [1.472, 7.818, 15.447], [8.482, 10.504, 15.809], [5.431, 6.236, 23.649], [5.43, 0.99, 23.656], [1.968, 2.616, 20.048], [5.5, 1.446, 16.072], [2.104, 8.284, 13.66], [3.537, 9.215, 19.469], [7.023, 0.909, 14.874], [5.277, 10.376, 19.729], [3.683, 1.309, 21.834], [7.294, 9.403, 19.493], [0.103, 8.902, 19.573], [3.682, 10.343, 23.231], [0.182, 1.31, 21.835], [0.183, 5.09, 23.222], [7.518, 4.229, 19.589], [3.685, 9.089, 21.648], [2.006, 1.609, 18.314], [7.181, 5.089, 23.22], [3.651, 2.854, 17.855], [1.933, 0.993, 23.652], [0.939, 0.672, 16.851], [6.184, 9.968, 13.967], [5.264, 2.644, 19.943], [1.934, 7.679, 22.129], [8.929, 3.797, 23.595], [1.691, 10.347, 19.33], [-0.379, 5.348, 14.466], [5.754, 6.71, 18.116], [1.93, 9.446, 16.652], [8.936, 9.049, 23.605], [5.359, 1.333, 18.34], [5.75, 5.242, 19.682], [9.192, 10.342, 19.339], [7.184, 6.564, 21.836], [8.932, 2.428, 22.124], [8.26, 3.264, 15.854], [8.934, 7.68, 22.13], [1.935, 6.238, 23.649], [1.953, 5.101, 19.294], [5.35, 7.894, 19.736], [8.882, 7.959, 20.062], [6.926, 2.998, 17.969], [1.934, 3.798, 23.587], [0.178, 3.837, 21.638], [8.934, 0.992, 23.656], [1.933, 2.426, 22.118], [7.182, 3.837, 21.634], [9.19, 5.233, 19.368], [8.933, 6.238, 23.65], [0.184, 6.562, 21.836], [7.73, 2.127, 13.407], [0.183, 9.088, 21.648], [0.259, 4.069, 19.619], [0.183, 10.344, 23.23], [5.434, 7.68, 22.128], [5.432, 3.795, 23.589], [3.893, 4.25, 19.482], [5.763, 4.125, 15.728], [3.147, 8.225, 17.684], [3.684, 6.562, 21.831], [1.933, 9.05, 23.602], [8.918, 3.801, 13.944], [8.942, 2.721, 19.957], [9.141, 1.47, 17.703], [8.777, 8.497, 16.416], [7.073, 10.892, 18.108], [9.44, 3.598, 11.88], [8.401, 1.702, 11.473], [0.133, 8.507, 17.515], [0.878, 1.198, 12.72], [4.691, 5.74, 14.833], [2.922, 9.791, 14.833], [5.401, 7.277, 16.075], [4.094, 5.593, 17.907], [3.972, 2.918, 15.702], [0.344, 7.626, 13.071], [4.84, 8.859, 14.903], [0.494, 3.032, 17.925], [1.97, 6.041, 17.099], [3.586, 10.757, 17.787], [2.827, 2.238, 14.195]]}, "run_times": ["melt and quench of 2 cells with the learned potential PET-MAD, 64 runs (164 atoms): 2,007 to 5,425 s each on 4 vCPUs (AMD EPYC, Intel Xeon).", "r²SCAN relaxation, 127 runs (164 atoms): 134 to 1,088 s each on 16 vCPUs (AMD EPYC, Intel Xeon).", "HSE06 single point, 4 runs (164 atoms): 428 to 749 s each on 16 vCPUs (AMD EPYC)."]}